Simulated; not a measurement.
{"material": "amorphous SiO₂/largely crystalline HfO₂ with an oxide layer of 75% Li and 25% Al", "family": "dipole layers between amorphous silica and largely crystalline hafnia", "design": {"dopant": "Al", "codopant": "Li", "share": 75}, "added_cations_1e14_per_cm2": {"Al": 1.81, "Li": 5.44}, "method": "Learned potentials made this structure. NEP89 quenched the two films, and PET-MAD relaxed them, and then, with every mass set to 25 u, melted the middle of the stack at 5000 K, held it at 3200 K for 4.5 ps, cooled it to 1400 K in 9 ps and then to 100 K, and relaxed it. r²SCAN at 500 eV (PAW, Γ point, dipole correction) then relaxed it for up to 12 steps, towards 0.12 eV/Å. Atoms tagged 0 stayed where the potentials put them, and those tagged 2 moved as one body. The undoped stacks' and crystalline oxides' values were calculated beforehand in the DFT code, with the same PAW files. A threshold shift is the vacuum step of a blank, which is the same stack with a layer of HfO₂, less this stack's.", "check_against_measurements": "This method missed its check: for six elements, differences between mean shifts were 0.32 V off, where 0.25 was allowed and predicting no change gives 0.44. That supports a large change's direction, and not its size. The other quantities are unchecked. Measured with Al alone, in other stacks: +40 mV for each 10¹⁴/cm² (Suarez-Segovia et al., IEEE Electron Device Letters), and +0.12 V for 0.56 nm of its oxide (Zheng et al., IEEE Transactions on Electron Devices, 2022). No measured shift was compared for Li.", "limits": "There is no silicon channel, gate metal or fixed charge, and the layer was put at the interface by hand. The potentials have no explicit long-range electrostatics. PET-MAD's energies favour large dipoles more than r²SCAN's do, so it probably exaggerates differences between layers. The slab's free faces can set its gap. The melt's height is fixed by an assumed volume for each oxide, which the added thickness mostly repeats.", "note": "This is one small glass. Its step scatters from glass to glass by 0.6 to 1.2 V, depending on the layer, so only the mean of many is a prediction. A state's shares are as the DFT code divides it among the atoms, and another division would give other shares.", "zero_of_the_shifts": "The blank only adds HfO₂ to HfO₂, which should shift nothing, yet its vacuum step lies 0.26 ± 0.05 V from that of the stack with no layer, for an unknown cause. So the zero of these shifts is unsure by about that much, and those from the blank were mostly more negative than the measured ones.", "threshold_shift_of_all_cells_V": {"mean": -0.633, "standard_error": 0.081, "cells": 126, "mean_from_the_stack_with_no_layer": -0.372}, "r2SCAN": {"vacuum_step_hafnia_less_silica_eV": -2.041, "slab_gap_eV": 1.773, "highest_filled_state_shares": {"Si": 0.05, "O": 0.93, "Hf": 0.0, "Li": 0.02, "Al": 0.0}, "lowest_empty_state_shares": {"Si": 0.0, "O": 0.38, "Hf": 0.62, "Li": 0.0, "Al": 0.0}, "threshold_shift_V": 0.88, "largest_force_left_eV_per_angstrom": 0.089, "dopants": {"Al": {"effective_coordination_number": 4.41, "oxygen_bond_angstrom": 1.808, "share_of_its_oxygens_on_Si": 0.33, "share_of_its_oxygens_on_Hf": 0.78}, "Li": {"effective_coordination_number": 3.23, "oxygen_bond_angstrom": 1.957, "share_of_its_oxygens_on_Si": 0.38, "share_of_its_oxygens_on_Hf": 0.71}}, "Si_O_Si_bridges": 41, "oxygens_on_one_Si": 14, "O_O_bonds": 0}, "structure_from_the_learned_potentials": {"cell_angstrom": [10.5, 10.5, 28.0], "elements": "Si Si O O Si O Si O Si Si O O O O O O Si O O Si O O Si O O O O O Si O O O O Si O O Si Si O O Si O Si Si O O Si Si O O O O O O Si O O O O O O O Si O O Si O Si Si O O Si O O O O O O Hf O Hf O O O Hf O O O O O O O Hf O O Hf O O O Hf O Hf Hf Hf Hf O Hf O Hf Hf O Hf O O O O O Hf O O Hf Hf O O Hf Hf O O O O O O O O O Hf Hf O O O Hf O Hf Hf O O Li Al Li O O Al O O Li Li Li Li", "tags": "01010000111000011101111001001111111001100001110001010110001110011110111022211112211121111122122211112122122121122121211221212111121112221121111211111111111111", "positions_angstrom": [[4.026, 0.804, 6.123], [0.006, 2.563, 13.038], [7.85, 9.579, 5.276], [7.123, 7.237, 9.88], [6.425, 9.243, 6.034], [7.815, 1.216, 8.49], [9.622, 6.257, 5.952], [5.628, 2.714, 8.77], [5.172, 7.679, 12.306], [2.438, 1.452, 11.325], [0.296, 10.138, 16.334], [0.784, 2.546, 5.432], [5.471, 4.987, 5.483], [0.204, 5.222, 5.251], [9.85, 6.064, 7.57], [4.759, 7.582, 8.56], [6.854, 1.999, 9.543], [1.914, 9.637, 9.213], [6.724, 6.075, 7.544], [5.982, 6.634, 8.873], [10.048, 4.376, 9.562], [3.732, 3.892, 10.258], [8.99, 4.006, 10.693], [9.876, 7.841, 5.605], [8.093, 5.905, 5.442], [4.165, 7.095, 11.208], [2.8, 4.302, 5.371], [1.184, 4.244, 7.444], [7.761, 6.823, 11.289], [6.25, 0.908, 10.6], [1.535, 6.157, 9.176], [2.263, 1.646, 9.674], [5.951, 0.958, 13.263], [4.765, 4.058, 9.05], [5.681, 5.231, 9.632], [3.598, 0.368, 7.656], [8.024, 10.09, 8.4], [0.189, 7.54, 14.748], [8.946, 7.843, 11.659], [4.524, 2.376, 5.966], [1.084, 0.961, 5.735], [5.212, 10.276, 5.65], [9.383, 9.387, 5.846], [8.995, 9.411, 11.27], [9.464, 3.106, 11.94], [3.73, 2.126, 11.99], [1.238, 4.073, 5.832], [2.177, 0.593, 8.445], [4.113, 4.438, 7.623], [5.603, 9.21, 11.967], [6.049, 7.687, 5.636], [6.591, 6.834, 12.457], [2.629, 0.649, 5.254], [8.269, 9.52, 9.835], [6.445, 0.102, 12.027], [6.734, 9.429, 7.636], [9.28, 9.691, 7.452], [1.032, 0.646, 7.322], [7.723, 3.171, 10.166], [1.251, 2.147, 12.139], [1.604, 7.892, 11.314], [10.432, 10.447, 5.153], [4.257, 4.004, 6.066], [8.036, 10.284, 12.232], [8.324, 5.317, 11.419], [1.482, 9.371, 10.786], [10.487, 9.967, 11.087], [0.467, 5.274, 8.464], [3.95, 3.751, 11.871], [1.434, 6.692, 18.42], [2.488, 10.367, 11.597], [6.55, 6.152, 5.949], [5.462, 9.865, 22.035], [7.928, 8.446, 20.692], [2.913, 9.989, 22.148], [2.21, 10.302, 14.59], [10.012, 1.279, 13.941], [0.2, 1.258, 20.095], [2.74, 3.409, 16.635], [10.436, 10.016, 22.191], [9.764, 1.442, 21.838], [9.366, 10.02, 18.368], [0.187, 8.314, 20.122], [1.179, 7.839, 16.181], [9.531, 4.78, 21.705], [9.295, 6.939, 15.303], [4.258, 10.436, 17.436], [6.642, 6.569, 18.517], [2.021, 1.442, 16.871], [0.162, 4.964, 20.054], [3.024, 6.646, 22.076], [7.952, 4.594, 20.521], [5.745, 1.62, 17.879], [0.528, 3.105, 21.985], [8.397, 6.472, 22.166], [6.684, 10.05, 20.465], [6.698, 3.272, 18.304], [3.894, 3.105, 15.139], [5.321, 5.098, 20.054], [2.591, 6.65, 12.522], [5.492, 1.39, 20.229], [5.367, 8.708, 17.776], [4.167, 8.328, 21.586], [1.857, 3.101, 20.459], [0.171, 1.124, 17.868], [2.68, 8.355, 20.172], [1.569, 10.052, 20.542], [6.277, 5.464, 16.192], [4.219, 1.142, 21.839], [2.49, 9.843, 16.404], [6.816, 8.343, 16.485], [9.589, 8.121, 21.743], [0.337, 6.532, 22.047], [3.668, 7.966, 16.816], [2.758, 4.894, 20.231], [1.018, 3.174, 18.424], [5.745, 1.832, 22.847], [5.528, 4.828, 17.999], [9.187, 1.796, 16.809], [8.615, 3.052, 22.547], [6.893, 6.42, 20.648], [0.055, 5.049, 17.968], [8.003, 0.962, 21.117], [4.251, 7.379, 13.646], [4.287, 5.029, 21.74], [7.843, 6.602, 16.647], [4.085, 2.848, 18.06], [6.28, 1.64, 16.027], [5.311, 8.489, 19.836], [3.444, 3.106, 21.909], [1.571, 9.933, 18.468], [9.359, 6.853, 18.071], [1.397, 5.036, 16.484], [5.516, 6.858, 22.023], [2.697, 1.237, 20.317], [1.651, 6.556, 20.478], [8.985, 3.186, 15.409], [3.722, 5.307, 17.168], [5.976, 4.385, 22.527], [5.346, 3.918, 12.664], [5.655, 2.56, 14.308], [1.21, 6.617, 13.946], [0.012, 8.513, 17.957], [6.805, 2.899, 21.607], [2.815, 4.706, 12.493], [10.351, 8.892, 13.967], [4.979, 6.605, 15.235], [0.437, 10.403, 14.517], [4.804, 9.357, 8.582], [8.987, 4.62, 16.795], [0.05, 3.642, 14.262], [2.444, 6.563, 16.922], [6.643, 10.308, 18.423], [7.43, 3.523, 14.307], [8.034, 10.38, 17.005], [3.127, 1.136, 18.431], [6.974, 4.775, 12.846], [3.099, 7.037, 9.386]]}, "structure_after_r2SCAN": {"cell_angstrom": [10.5, 10.5, 28.0], "elements": "Si Si O O Si O Si O Si Si O O O O O O Si O O Si O O Si O O O O O Si O O O O Si O O Si Si O O Si O Si Si O O Si Si O O O O O O Si O O O O O O O Si O O Si O Si Si O O Si O O O O O O Hf O Hf O O O Hf O O O O O O O Hf O O Hf O O O Hf O Hf Hf Hf Hf O Hf O Hf Hf O Hf O O O O O Hf O O Hf Hf O O Hf Hf O O O O O O O O O Hf Hf O O O Hf O Hf Hf O O Li Al Li O O Al O O Li Li Li Li", "tags": "01010000111000011101111001001111111001100001110001010110001110011110111022211112211121111122122211112122122121122121211221212111121112221121111211111111111111", "positions_angstrom": [[4.026, 0.804, 6.123], [0.022, 2.891, 12.975], [7.85, 9.579, 5.276], [7.117, 7.306, 9.833], [6.425, 9.243, 6.034], [7.815, 1.216, 8.49], [9.622, 6.257, 5.952], [5.628, 2.714, 8.77], [5.248, 7.847, 12.398], [2.4, 1.582, 11.309], [0.51, 10.76, 16.323], [0.784, 2.546, 5.432], [5.471, 4.987, 5.483], [0.204, 5.222, 5.251], [9.85, 6.064, 7.57], [4.739, 7.584, 8.543], [6.876, 2.037, 9.536], [1.987, 9.654, 9.244], [6.724, 6.075, 7.544], [5.971, 6.651, 8.859], [10.081, 4.36, 9.542], [3.712, 3.932, 10.231], [8.968, 4.09, 10.629], [9.876, 7.841, 5.605], [8.093, 5.905, 5.442], [4.213, 7.377, 11.267], [2.8, 4.302, 5.371], [1.184, 4.244, 7.444], [7.79, 6.948, 11.234], [6.309, 1.033, 10.694], [1.506, 6.184, 9.189], [2.254, 1.681, 9.65], [6.111, 1.217, 13.361], [4.774, 4.071, 9.042], [5.67, 5.26, 9.64], [3.598, 0.368, 7.656], [8.024, 10.09, 8.4], [0.482, 8.109, 14.741], [8.954, 7.968, 11.674], [4.524, 2.376, 5.966], [1.084, 0.961, 5.735], [5.212, 10.276, 5.65], [9.383, 9.387, 5.846], [9.004, 9.533, 11.264], [9.372, 3.212, 11.913], [3.698, 2.227, 12.014], [1.238, 4.073, 5.832], [2.177, 0.593, 8.445], [4.113, 4.438, 7.623], [5.703, 9.392, 12.196], [6.049, 7.687, 5.636], [6.638, 6.943, 12.42], [2.629, 0.649, 5.254], [8.195, 9.583, 9.872], [6.542, 0.286, 12.141], [6.734, 9.429, 7.636], [9.28, 9.691, 7.452], [1.032, 0.646, 7.322], [7.714, 3.273, 10.073], [1.228, 2.399, 12.047], [1.6, 7.982, 11.338], [10.432, 10.447, 5.153], [4.257, 4.004, 6.066], [8.138, 10.443, 12.277], [8.357, 5.443, 11.323], [1.483, 9.459, 10.804], [10.479, 10.065, 10.963], [0.467, 5.274, 8.464], [3.939, 3.842, 11.839], [1.632, 7.377, 18.394], [2.4, 10.507, 11.657], [6.55, 6.152, 5.949], [5.619, 10.611, 22.025], [8.084, 9.192, 20.683], [3.069, 10.734, 22.138], [2.472, 10.979, 14.634], [10.126, 1.707, 14.011], [0.345, 1.988, 20.086], [2.94, 4.069, 16.621], [10.592, 10.762, 22.181], [9.92, 2.188, 21.828], [9.541, 10.72, 18.326], [0.34, 9.031, 20.106], [1.451, 8.482, 16.147], [9.687, 5.525, 21.696], [9.534, 7.71, 15.351], [4.46, 11.178, 17.454], [6.785, 7.311, 18.492], [2.194, 2.144, 16.869], [0.317, 5.698, 20.042], [3.18, 7.392, 22.066], [8.108, 5.34, 20.512], [5.922, 2.31, 17.886], [0.684, 3.851, 21.975], [8.553, 7.218, 22.156], [6.84, 10.796, 20.455], [6.889, 3.969, 18.292], [4.174, 3.715, 15.183], [5.491, 5.824, 20.046], [2.67, 6.804, 12.522], [5.648, 2.136, 20.22], [5.599, 9.411, 17.772], [4.323, 9.074, 21.577], [2.013, 3.847, 20.449], [0.332, 1.812, 17.84], [2.836, 9.101, 20.162], [1.725, 10.798, 20.532], [6.57, 6.07, 16.212], [4.375, 1.888, 21.829], [2.722, 10.526, 16.453], [7.086, 9.102, 16.516], [9.746, 8.867, 21.733], [0.493, 7.277, 22.037], [3.846, 8.704, 16.972], [2.914, 5.639, 20.222], [1.202, 3.882, 18.433], [5.901, 2.578, 22.837], [5.727, 5.524, 17.991], [9.401, 2.511, 16.758], [8.771, 3.797, 22.537], [7.049, 7.166, 20.639], [0.244, 5.742, 17.936], [8.159, 1.708, 21.108], [4.354, 7.434, 13.721], [4.443, 5.775, 21.731], [8.038, 7.336, 16.636], [4.268, 3.596, 18.07], [6.554, 2.168, 16.065], [5.481, 9.218, 19.838], [3.6, 3.852, 21.9], [1.74, 10.651, 18.47], [9.536, 7.545, 18.076], [1.614, 5.687, 16.49], [5.672, 7.604, 22.013], [2.853, 1.983, 20.308], [1.807, 7.302, 20.468], [9.088, 3.859, 15.35], [3.986, 6.015, 16.983], [6.132, 5.13, 22.517], [5.37, 4.042, 12.569], [5.822, 2.899, 14.296], [1.397, 7.006, 14.043], [0.189, 9.209, 17.92], [6.961, 3.645, 21.598], [2.852, 4.852, 12.472], [10.777, 9.415, 13.848], [5.02, 6.337, 15.149], [0.698, 10.938, 14.509], [4.775, 9.358, 8.557], [9.227, 5.323, 16.697], [0.071, 4.13, 14.055], [2.673, 7.259, 16.899], [6.833, 11.033, 18.441], [7.484, 4.004, 14.243], [8.162, 11.122, 16.873], [3.3, 1.872, 18.448], [6.957, 4.971, 12.655], [3.018, 7.133, 9.266]]}, "run_times": ["melt and quench of 2 cells with the learned potential PET-MAD, 64 runs (158 atoms): 1,994 to 8,509 s each on 4 vCPUs (AMD EPYC, Intel Xeon).", "r²SCAN relaxation, 126 runs (158 atoms): 89 to 1,089 s each on 16 vCPUs (AMD EPYC, Intel Xeon).", "HSE06 single point, 4 runs (158 atoms): 384 to 628 s each on 16 vCPUs (AMD EPYC, Intel Xeon)."]}